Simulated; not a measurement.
{"formula": "Sr2PtBr8", "space_group": "C2/m", "property": "electric field gradients and quadrupole couplings", "method": {"name": "r²SCAN+rVV10", "program": "dft", "known_error": "In our tests on 74 crystals, 83 quadrupole couplings of various elements lay typically 10% from the measured ones, and within 25% four times in five, though small ones can be far off."}, "notes": ["The gradients are for atoms at rest. Vzz is the tensor's principal value of largest size. A coupling is the size of eQVzz/h, for the isotope's tabulated quadrupole moment Q (Stone, IAEA, INDC(NDS)-0833, 2021). A site's number counts its element's sites in the structure's order.", "Spin–orbit coupling is left out, which can move the gradients at and beside Pt. In our tests it moved some heavy elements' by next to nothing, and Bi's in Bi₂Se₃ by over half.", "The remaining notes are on the crystal's structure and ground state.", "In our tests on compounds of Rh, Ir, Pd, Pt or Au with oxygen or a halogen, the gap in r²SCAN+rVV10 was typically 30 to 50% narrower than HSE06's, which may itself be too wide."], "caution": "Some of these results are doubtful; see the notes after them.", "structure": {"cell": {"a": 15.49, "b": 6.666, "c": 7.166, "beta": 92.35}, "sites": [["Sr", "4i", 0.1373, 0, 0.543], ["Pt", "2a", 0, 0, 0], ["Br", "4i", 0.1605, 0, 0.9757], ["Br", "4i", 0.3189, 0, 0.4405], ["Br", "8j", 0.0159, 0.2505, 0.2523]], "relaxed_in": "r²SCAN+rVV10", "starting_structure": "a calculated one from the Alexandria database"}, "values": {"sites": {"Sr": {"Vzz_1e21_V_per_m2": -3.34, "asymmetry": 0.38, "isotope": "87Sr", "quadrupole_coupling_size_MHz": 24.6, "highest_NQR_line_MHz": 4.06}, "Pt": {"Vzz_1e21_V_per_m2": null}, "Br1": {"Vzz_1e21_V_per_m2": 56.5, "asymmetry": 0.26, "Vzz_axis": "towards a neighbouring Pt", "isotope": "79Br", "quadrupole_coupling_size_MHz": 422, "highest_NQR_line_MHz": 213}, "Br2": {"Vzz_1e21_V_per_m2": -7.75, "asymmetry": 0.98, "isotope": "79Br", "quadrupole_coupling_size_MHz": 57.9, "highest_NQR_line_MHz": 33.3}, "Br3": {"Vzz_1e21_V_per_m2": 52.3, "asymmetry": 0.06, "Vzz_axis": "towards a neighbouring Pt", "isotope": "79Br", "quadrupole_coupling_size_MHz": 390, "highest_NQR_line_MHz": 195}}}, "ground_state": {"method": "r²SCAN+rVV10", "program": "dft", "energy_above_hull_meV_per_atom": 71, "magnetic_order": "none"}, "notes_on_the_results": {"notes": ["In 10²¹ V/m², Vzz comes out as −3.15 (asymmetry 0.69) at Pt. That isn't given as a value, since it's what is left of large parts that cancel, on which our codes have disagreed.", "By Löwdin's projections, Br1's p orbital along the axis of Vzz holds 1.46 electrons, and the two across it 1.91 each on average; Br2's p orbital along the axis of Vzz holds 1.87 electrons, and the two across it 1.81 each on average; Br3's p orbital along the axis of Vzz holds 1.47 electrons, and the two across it 1.89 each on average. These counts move charge from anions to cations, so they compare only between sites with like neighbours, and to about 0.03 electron. In our tests such counts followed large changes of a gradient, but not always those of about 10%.", "Where the asymmetry is near 1, Vzz's sign and axis say little."]}, "run_times": {"this_property": ["r²SCAN+rVV10 single point with electric field gradients (11 atoms, 120 k-points): 18 s on 16 vCPUs (Intel Xeon).", "r²SCAN+rVV10 single point (11 atoms, 120 k-points): 17 s on 16 vCPUs (Intel Xeon).", "Together these used 9.3 vCPU-minutes."]}}